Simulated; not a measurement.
{"formula": "Ca5In2P6", "space_group": "Pbam", "property": "electric field gradients and quadrupole couplings", "method": {"name": "r²SCAN", "program": "dft", "known_error": "In our tests on 74 crystals, 83 quadrupole couplings of various elements lay typically 10% from the measured ones, and within 25% four times in five, though small ones can be far off."}, "notes": ["The gradients are for atoms at rest. Vzz is the tensor's principal value of largest size. A coupling is the size of eQVzz/h, for the isotope's tabulated quadrupole moment Q (Stone, IAEA, INDC(NDS)-0833, 2021). A site's number counts its element's sites in the structure's order.", "Spin–orbit coupling is left out, which can move the gradients at and beside In. In our tests it moved some heavy elements' by next to nothing, and Bi's in Bi₂Se₃ by over half."], "structure": {"cell": {"a": 11.22, "b": 13.04, "c": 4.158}, "sites": [["Ca", "2a", 0, 0, 0], ["Ca", "4g", 0.0883, 0.2528, 0], ["Ca", "4g", 0.1809, 0.5101, 0], ["In", "4h", 0.1667, 0.7154, 0.5], ["P", "4g", 0.1602, 0.826, 0], ["P", "4h", 0.0248, 0.4159, 0.5], ["P", "4h", 0.1518, 0.0991, 0.5]], "relaxed_in": "r²SCAN", "starting_structure": "a calculated one from the Alexandria database"}, "values": {"sites": {"Ca1": {"Vzz_1e21_V_per_m2": 1.26, "asymmetry": 0.76, "isotope": "43Ca", "quadrupole_coupling_size_MHz": 1.24, "highest_NQR_line_MHz": 0.249}, "Ca2": {"Vzz_1e21_V_per_m2": -0.9, "asymmetry": 0.65, "isotope": "43Ca", "quadrupole_coupling_size_MHz": 0.885, "highest_NQR_line_MHz": 0.181}, "Ca3": {"Vzz_1e21_V_per_m2": 1.61, "asymmetry": 0.4, "isotope": "43Ca", "quadrupole_coupling_size_MHz": 1.59, "highest_NQR_line_MHz": 0.335}, "In": {"Vzz_1e21_V_per_m2": 11.5, "asymmetry": 0.17, "Vzz_axis": "towards a neighbouring P", "isotope": "115In", "quadrupole_coupling_size_MHz": 215, "highest_NQR_line_MHz": 35.7}, "P1": {"Vzz_1e21_V_per_m2": -6.81, "asymmetry": 0.62}, "P2": {"Vzz_1e21_V_per_m2": 10.5, "asymmetry": 0.69}, "P3": {"Vzz_1e21_V_per_m2": 5.63, "asymmetry": 0.28}}}, "ground_state": {"method": "r²SCAN", "program": "dft", "energy_above_hull_meV_per_atom": 6, "magnetic_order": "none"}, "notes_on_the_results": {"notes": ["By Löwdin's projections, In's p orbital along the axis of Vzz holds 0.61 electrons, and the two across it 0.65 each on average. These counts move charge from anions to cations, so they compare only between sites with like neighbours, and to about 0.03 electron. In our tests an imbalance of under 0.2 electron followed the gradient poorly.", "The remaining notes are on the crystal's structure and ground state.", "At its size, the gap in r²SCAN is typically 20 to 40% too narrow, by our tests, and can be under half the real one."]}, "run_times": {"this_property": ["r²SCAN single point with electric field gradients (26 atoms, 72 k-points): 14 s on 16 vCPUs (AMD EPYC).", "r²SCAN single point (26 atoms, 72 k-points): 19 s on 16 vCPUs (AMD EPYC).", "Together these used 8.8 vCPU-minutes."]}}